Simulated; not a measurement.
{"fragment": "SiCl2N(CH3)2", "formula": "SiC2H6NCl2", "face": "NiSi₂(111)", "about": "Part of a network of reactions for the thermal atomic layer deposition of NiSi2 on itself. The slab was cut from the crystal at rev-vdW-DF2's lattice (a = 5.437 Å), and is 10.9 Å thick, with its lowest 50% of atoms held and Si outermost. In rev-vdW-DF2 it had the lowest surface energy of 18 endings of 9 low-index faces that aren't polar, each in its smallest cell, at chemical potentials midway between those of the film's equilibria with its two neighbouring solids. In rev-vdW-DF2's tests of this slab with Cl, CO and an adatom, a finer k-mesh than the energies' moved an energy of adsorption by up to 0.02 eV (2.5%), a wider cell (where the site was the same) by 0.009 eV (1.1%), and more held layers by 0.01 eV (1.2%), where the percentages are of those energies' mean size.", "method": "Plane-wave PAW DFT. rev-vdW-DF2 made the structures and vibrations, from starts that learned potentials proposed, and r²SCAN+rVV10, optB88-vdW and RPBE are single points on those structures. optB88-vdW is close kin to rev-vdW-DF2, so their agreement shows little, and RPBE has no dispersion, so it binds large fragments too weakly. A star marks what is adsorbed. Each fragment is alone in its cell on a clean face, where a film that grows is crowded and rough. Energies are electronic, with no zero-point energy unless they say so. The slab is Ni36Si72, with its lowest 54 atoms held, in a cell of 1.15 nm² by 27.5 Å, with a dipole correction. Its k-mesh is 2×2 shifted for structures and 3×3 shifted for energies, which are extrapolated from a Gaussian smearing of 0.2 eV. Each energy had a search for lower electronic states. rev-vdW-DF2's also tested for a magnet, and the other methods have spin only where it found one. Free molecules and solids were relaxed in rev-vdW-DF2 too, in cells and meshes of their own, and each method has one cutoff for them and the slab. Atoms count as bonded within 1.22 times the sum of their covalent radii plus 0.1 Å, and hollows of different stacking aren't told apart. Wavenumbers are with the slab held still, so by the reduced mass the stretch of a bond to one of its atoms is too low, by up to about half where that atom is much the lighter.", "search": "The learned potential PET-MAD relaxed 112 starts, which were made by docking it at random sites. It then tried 96 changes to the lowest. Another learned potential relaxed 144 more starts. DFT relaxed 3 of the proposed structures.", "known_errors": ["Against 9 binding energies of H, O and small molecules on Ru, Rh and Ir, derived from measurements, the mean absolute error was 0.33 eV (29% of the mean size) in rev-vdW-DF2, 0.49 (43%) in r²SCAN+rVV10, 0.33 (29%) in optB88-vdW and 0.29 (25%) in RPBE. In rev-vdW-DF2, all of them were too strong. RPBE's error is mostly that of NH₃ and two alkanes, which it binds too weakly or not at all. In rev-vdW-DF2, 7 differences between them of over 0.2 eV (0.61 on average) were 25% off, and 100% had the right sign. So rev-vdW-DF2 missed our pass mark (0.2 eV and 25%, with differences under 50% off and 85% right in sign). Trends between faces are barely tested. No measured case had a halogen, a precursor or a large ligand, or was on Mo or a compound.", "A random 75 early fragments were searched again, about three times as hard and from another seed. In rev-vdW-DF2 that found a state over 0.1 eV lower (3% of a mean formation energy) in 6 of them, by at most 0.8 eV. The larger ones among them had had about 50 to 65 starts on PET-MAD, where later ones have 112."], "first_starts_that_became_something_else_on_PET-MAD": {"SiClN(CH3)2* + Cl*": 15, "SiN(CH3)2* + 2 Cl*": 2}, "formation_energy_eV": {"reaction": "2 CH4(g) + NH3(g) + SiH4(g) + 2 HCl(g) → SiCl2N(CH3)2* + 5.5 H2(g)", "rev-vdW-DF2": -1.22, "r²SCAN+rVV10": -1.17, "optB88-vdW": -1.43, "RPBE": 0.47, "range": "1.90 eV, 177% of their mean size (0.26 eV without RPBE)", "signs": "differ, but only by RPBE's"}, "in_rev-vdW-DF2": {"bonded": "Si to 1 Si", "bonds_to_the_slab_Å": {"Si10–Si(s)": [2.35]}, "own_bonds_Å": {"C1–N5": 1.46, "N5–C6": 1.46, "N5–Si10": 1.71, "Si10–Cl11": 2.08, "Si10–Cl12": 2.08}, "bader_charge_e": -0.08, "bader_charges_e": {"C1": 0.34, "N5": -1.47, "C6": 0.34, "Si10": 2.13, "Cl11": -0.75, "Cl12": -0.75}, "work_function_eV": {"clean": 4.74, "with_it": 4.59}, "largest_move_of_a_slab_atom_Å": 0.04, "wavenumbers_cm-1": "30 35 37 80 98 104 108 133 159 174 209 259 288 303 391 467 532 672 981 1057 1078 1123 1152 1278 1400 1420 1425 1431 1445 1467 2889 2893 2925 2933 3032 3033", "poses_and_their_eV_above_it_on_the_structures_mesh": [["N to 1 Si; Si to 1 Si", 0.0], ["Si to 1 Si", 0.0]], "structure_Å": "C1 0.00 0.00 3.49; H2 -0.92 -0.49 3.15; H3 0.06 -0.10 4.59; H4 0.86 -0.53 3.05; N5 0.01 1.41 3.11; C6 1.24 2.09 3.49; H7 2.12 1.59 3.04; H8 1.37 2.08 4.59; H9 1.24 3.14 3.16; Si10 -1.31 2.19 2.36; Cl11 -1.35 4.18 3.00; Cl12 -3.07 1.27 2.99; Si(s) -1.36 2.23 0.01"}, "run_times": ["a search for a fragment's poses with the learned potential PET-MAD (120 atoms): 1,051 s on 16 vCPUs (AMD EPYC).", "relaxations with a learned potential, and not DFT (120 atoms): 29 s on one shared H100.", "rev-vdW-DF2 relaxation of a slab, 4 runs (108 to 120 atoms): 33 to 270 s each on 16 vCPUs (AMD EPYC, Intel Xeon).", "rev-vdW-DF2 single point on a slab, with a search for lower electronic states, 4 runs (108 to 120 atoms): 26 to 568 s each on 16 vCPUs (AMD EPYC, Intel Xeon).", "r²SCAN+rVV10 single point on a slab, with a search for lower electronic states, 2 runs (108 to 120 atoms): 128 to 829 s each on 16 vCPUs (AMD EPYC, Intel Xeon).", "optB88-vdW single point on a slab, with a search for lower electronic states, 2 runs (108 to 120 atoms): 47 to 59 s each on 16 vCPUs (AMD EPYC).", "RPBE single point on a slab, with a search for lower electronic states, 2 runs (108 to 120 atoms): 40 to 45 s each on 16 vCPUs (AMD EPYC).", "rev-vdW-DF2 force constants of an adsorbate by finite differences in the DFT code, 2 runs (120 atoms): 551 to 675 s each on 16 vCPUs (AMD EPYC)."]}